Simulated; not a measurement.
{"formula": "La2CrC2", "space_group": "P4_2/mnm", "property": "magnetocrystalline anisotropy and orbital moments", "method": {"name": "r²SCAN with spin–orbit coupling, in the projected form, by second variation, summed by tetrahedra, without the spins' canting", "program": "dft", "known_error": "On 20 ferromagnetic metals in our tests, given their measured structures and orders, it had the measured easy direction for 16 and the anisotropy constant within a factor of two for 10, but another order can reverse its sign. r²SCAN has no unique form for spins that can tilt. On 60 random magnets with small cells, in the DFT code but with smearing, older PAW data and coarser k-meshes, the spin–orbit part in its multicollinear form, which we trust less, differed from the projected form's by a median of 21%, and had the other sign for 6."}, "notes": ["The anisotropy is for 0 K, and includes the dipolar energy. We haven't tested the orbital moments against measurements.", "An element's sites are numbered as they come in the structure.", "The remaining notes are on the crystal's structure and ground state.", "r²SCAN puts the magnetic metals Cr, Fe and Co too low in energy beside many of their compounds, so one that has been made can seem unstable, most of all where that element is among its competing phases.", "r²SCAN can give a metal moments that are too large, or that the real one lacks, and can choose the wrong order."], "values": {"anisotropy_constant_MJ_per_m3": 0.41, "anisotropy_energy_meV_per_magnetic_atom": 0.22, "easy_axis": "c", "direction_is_clear_of_the_k_point_error": true, "spin_magnetisation_T": 0.13, "orbital_moments_μB": {"spins along c": {"Cr": -0.016}, "spins along a": {"Cr": -0.011}}}, "structure": {"cell": {"a": 5.642, "c": 10.706}, "sites": [["La", "8j", 0.193, 0.193, 0.3445], ["Cr", "4f", 0.1726, 0.1726, 0], ["C", "4c", 0, 0.5, 0], ["C", "4e", 0, 0, 0.1311]], "relaxed_in": "r²SCAN", "starting_structure": "a guess, made by putting other elements into a known structure and scaling its cell"}, "ground_state": {"method": "r²SCAN", "program": "dft", "energy_above_hull_meV_per_atom": 137, "magnetic_order": "ferromagnetic"}, "notes_on_the_results": {"notes": ["Spin–orbit coupling is added to the collinear state by second variation. In r²SCAN the spin moments within atomic spheres are Cr 1.12, C1 −0.17, C2 −0.09 μB.", "The easy axis is c. Spins at right angles to it, along a, cost 0.218 meV per magnetic atom more, so K = 0.41 MJ/m³, to within about 0.02 from the k-points and how they are summed.", "In meV per magnetic atom, the energy along a less that along c is made of +0.194 from spin–orbit coupling in second variation with smearing, +0.025 from removing the smearing and −0.001 from the dipolar fields between the atoms (without a sample's shape). Half the change in each element's spin–orbit energy is La +0.100, Cr +0.087, C +0.000. That splits what two elements cause together equally between them, and would add up to the first part if second order were exact.", "Orbital moments are means over a site's atoms, projected on orthogonalised (Löwdin) atomic orbitals, in second variation, and positive where parallel to the atom's spin.", "The anisotropy field 2|K|/M would be 7.9 T and the hardness 5.53, but no field, magnetic hardness or energy product is given as a value where μ₀M is under 0.2 T.", "The dipolar part is summed over the spin density of the run without spin–orbit coupling. It leaves out each atom's field on itself, taking an atom to be all the points that lie nearest to it. With touching spheres as the atoms, it would be +0.001 meV per magnetic atom, in place of −0.001.", "In its projected form, r²SCAN sees the spin density only along the direction that is being tested, so a tilt of the spins away from that direction has no exchange field. Symmetry lets the spins cant when they lie along some of these directions. The projected form leaves out the energy of that canting, which can exceed the whole anisotropy, and reverse its sign.", "The finest k-mesh has 1,024 points. The directions' energies are summed on it by tetrahedra, which have no smearing but converge more slowly with the k-mesh. The density, the spin and orbital moments and the elements' shares have a Gaussian smearing of 0.1 eV. The PAW data and the cutoff, of 528 eV, are the defaults of the DFT code."]}, "run_times": {"this_property": ["r²SCAN single point (20 atoms, 128 k-points, spin-polarised): 40 s on 4 vCPUs (Intel Xeon).", "NumPy and SciPy, dipolar sum over the spin density: 13 s on 4 vCPUs (Intel Xeon).", "r²SCAN single point with force-theorem magnetic anisotropy, continued from the converged state, 2 runs (20 atoms, 128 k-points, spin-polarised): 2.0 min and 5.6 min (1,024-point k-mesh for the non-self-consistent bands) on 4 vCPUs (Intel Xeon).", "Together these used 34 vCPU-minutes."]}}